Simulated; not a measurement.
{"formula": "C2H3AgN3O4Re", "space_group": "P-1", "property": "orbital make-up of the electronic states", "method": {"name": "r²SCAN+rVV10, with Löwdin's projections of the states", "program": "our DFT code", "known_error": "In our tests on 61 crystals, our DFT code and VASP agreed within 0.05 eV on a centre and 1 point on a share nine times in ten, but another choice of orbitals often changes a share by 10 to 60% of itself, and typically moves a centre by 0.1 eV, or by 0.3 for an early metal's d and 0.7 for a metal's p."}, "notes": ["Our DFT code projects the states on free atoms' orbitals, made orthogonal by Löwdin's method, and our own script averages over energy, so counts and shares are approximate.", "A shell's centre is the mean energy of the middle 80% of its filled states, over all its element's atoms, and its marks are the means around their 10% and 90% points. Its count includes its share of the bonds, so a formally empty shell has one too.", "Energies are from the valence-band top, and states are counted down to −12 eV. A shell may have gaps between its marks, so its centre is a mean and needn't be a level. Weight in a distant band can pull a mark far out, and the centre too.", "The shares of the highest filled and the lowest empty state are means over any states that are degenerate with them. Those within 0.3 eV can differ, since a flatter band nearby can outweigh that state.", "The rest of the states lies in shells that aren't named, such as most elements' outer s, or in no orbital, as between the atoms. Most metals' empty p shells aren't projected on, so their neighbours' counts and shares take in part of that weight.", "These states are calculated without spin–orbit coupling, which would split Re 5d.", "The remaining notes are on the crystal's structure and ground state.", "r²SCAN+rVV10 puts Cu's and Ag's filled d levels too high, so such a compound's gap is typically 0.6 to 1.1 eV too narrow, and can close."], "caution": "Some of these results are doubtful; see the notes after them.", "structure": {"cell": {"a": 6.206, "b": 7.517, "c": 14.206, "alpha": 89.05, "beta": 81.73, "gamma": 89.19}, "sites": [["Ag", "2i", 0.2144, 0.1992, 0.2274], ["Ag", "2i", 0.2186, 0.6969, 0.2447], ["Re", "2i", 0.2576, 0.4838, 0.8095], ["Re", "2i", 0.3123, 1, 0.6676], ["C", "2i", 0.209, 0.2683, 0.4456], ["C", "2i", 0.2381, 0.7865, 0.0273], ["C", "2i", 0.2494, 0.0728, 0.0183], ["C", "2i", 0.2547, 0.5525, 0.448], ["O", "2i", 0.0163, 0.5678, 0.8711], ["O", "2i", 0.1061, 0.1514, 0.6531], ["O", "2i", 0.2523, 0.8783, 0.7736], ["O", "2i", 0.2694, 0.5164, 0.6881], ["O", "2i", 0.2672, 0.2572, 0.8324], ["O", "2i", 0.3314, 0.858, 0.5732], ["O", "2i", 0.4399, 0.8948, 0.3388], ["O", "2i", 0.4772, 0.5774, 0.8528], ["N", "2i", 0.2039, 0.3306, 0.3591], ["N", "2i", 0.2321, 0.8452, 0.1141], ["N", "2i", 0.2321, 0.5111, 0.3607], ["N", "2i", 0.239, 0.0273, 0.1084], ["N", "2i", 0.2407, 0.4039, 0.503], ["N", "2i", 0.2494, 0.9255, 0.9654], ["H", "2i", 0.1933, 0.1303, 0.467], ["H", "2i", 0.2333, 0.6486, 0.0086], ["H", "2i", 0.2557, 0.919, 0.8922], ["H", "2i", 0.2433, 0.4013, 0.5751], ["H", "2i", 0.2562, 0.2065, 0.9898], ["H", "2i", 0.2797, 0.6841, 0.4734]], "relaxed_in": "r²SCAN+rVV10", "starting_structure": "a measured one from the Crystallography Open Database"}, "values": {"filled_shells": {"Ag 4d": {"electrons_per_atom": 9.8, "centre_eV": -1.98, "lower_mark_eV": -4.0, "upper_mark_eV": -0.8}, "Re 5d": {"electrons_per_atom": 3.9, "centre_eV": -5.71, "lower_mark_eV": -6.2, "upper_mark_eV": -5.1}, "C 2p": {"electrons_per_atom": 2.5, "centre_eV": -6.62, "lower_mark_eV": -11.2, "upper_mark_eV": -2.0}, "O 2p": {"electrons_per_atom": 4.7, "centre_eV": -3.57, "lower_mark_eV": -5.9, "upper_mark_eV": -1.9}, "N 2p": {"electrons_per_atom": 3.6, "centre_eV": -6.25, "lower_mark_eV": -11.7, "upper_mark_eV": -2.5}, "H 1s": {"electrons_per_atom": 0.6, "centre_eV": -8.43, "lower_mark_eV": -11.8, "upper_mark_eV": -6.1}}, "shares_within_0.3_eV_of_the_valence_band_top_percent": {"Ag 4d": 55, "N 2p": 14, "O 2p": 10, "C 2p": 1, "Re 5d": 1, "the rest": 18}, "shares_within_0.3_eV_of_the_conduction_band_bottom_percent": {"Re 5d": 48, "O 2p": 44, "N 2p": 1, "C 2p": 1, "H 1s": 1, "the rest": 5}, "shares_of_the_highest_filled_state_percent": {"Ag 4d": 54, "N 2p": 15, "O 2p": 11, "C 2p": 1, "Re 5d": 1, "the rest": 18}, "shares_of_the_lowest_empty_state_percent": {"Re 5d": 47, "O 2p": 42, "H 1s": 1, "Ag 4d": 1, "the rest": 8}}, "ground_state": {"method": "r²SCAN+rVV10", "program": "our DFT code", "energy_above_hull_meV_per_atom": 184, "magnetic_order": "none"}, "notes_on_the_results": {"notes": ["What a shell has below the lowest energy that is counted, as in the 2s bands of N, O and F, is left out, so its count can be short. That limit may run through a band here, so the marks and centres of C 2p, N 2p and H 1s may depend on it."]}, "run_times": {"this_property": ["Our DFT code, r²SCAN+rVV10 single point with density of states (56 atoms, 48 k-points, 288-point k-mesh for the density of states): 3.5 min on 16 vCPUs (AMD EPYC)."]}}